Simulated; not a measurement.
{"formula": "Pu2P3N7", "space_group": "P2_12_12", "property": "band gap", "method": {"name": "HSE06, without phonons or spin–orbit coupling", "program": "dft", "known_error": "We have no test on such magnets, and in our tests on four magnetic dioxides of actinides HSE06 missed the measured gap by 0.3 eV on average."}, "notes": ["The least direct gap is taken within one spin.", "Spin–orbit coupling, which is left out, splits a partly filled f shell, and may change this gap markedly.", "Coordinates of k are in the reciprocal axes of the conventional cell.", "The remaining notes are on the crystal's structure and ground state.", "A partly filled 5f shell has several states in r²SCAN, and a calculation can end in one that is up to 0.1 eV per atom above the lowest, with another gap and another ranking of the magnetic orders. An order of the 5f electrons can distort a crystal far more here than it really does: in our tests it strained a cubic one by 3.5%.", "r²SCAN puts the filled 5f levels of plutonium too high and the empty ones too low, so the real gap may be much wider than r²SCAN's.", "r²SCAN can choose the wrong magnetic order, or give one to a crystal that really has none."], "caution": "The crystal's structure or ground state is in some doubt; see the notes after the results.", "values": {"band_gap_eV": 2.7, "gap_type": "indirect", "valence_top_at": "zone-boundary point k = (0.5, 0.5, 0.5)", "conduction_bottom_at": "Γ", "least_direct_gap_eV": 2.79, "least_direct_gap_at": "Γ", "band_gap_with_spin_orbit_eV": null}, "structure": {"cell": {"a": 7.415, "b": 7.459, "c": 5.206}, "sites": [["Pu", "4c", 0.1765, 0.3504, 0.0066], ["P", "2a", 0, 0, 0.4943], ["P", "4c", 0.141, 0.6417, 0.5295], ["N", "2b", 0, 0.5, 0.6611], ["N", "4c", 0.0815, 0.8356, 0.6733], ["N", "4c", 0.1438, 0.6417, 0.2266], ["N", "4c", 0.166, 0.082, 0.3165]], "relaxed_in": "r²SCAN", "starting_structure": "a guess, made by putting other elements into another crystal's structure, and relaxing or resizing it with learned potentials"}, "ground_state": {"method": "r²SCAN", "program": "dft", "energy_above_hull_meV_per_atom": 0, "band_gap_eV": 0.69, "band_gap_with_spin_orbit_eV": 0.56, "magnetic_order": "ferromagnetic", "kind_of_order_is_decided_in_this_method": false}, "notes_on_the_results": {"notes": ["Both edges belong to the majority spin.", "HSE06 with spin–orbit coupling isn't set up here for magnets. The change that the coupling makes in r²SCAN would leave a gap of 2.57 eV, but what it does to this partly filled shell there needn't hold in HSE06.", "The remaining notes are on the crystal's structure and ground state.", "The crystal's relaxation began in space group P-42_1m with 24 atoms in the primitive cell, and didn't keep that symmetry.", "The ground state's moments on plutonium are the spins alone, without the orbital moments that spin–orbit coupling brings. The real moments on plutonium, and their order, may be quite different, or they may vanish.", "The magnetic order is undecided, since an order that lay near or below parallel spins in rougher runs has no final run on this structure."]}, "run_times": {"this_property": ["HSE06 single point with band energies, 2 runs (24 atoms, 36 k-points, bands at 8 k-points, spin-polarised): 9.5 to 10 min each on 16 vCPUs (AMD EPYC).", "PBEsol+U single point, 2 runs (24 atoms, 12 k-points, spin-polarised): 30 to 73 s each on 4 vCPUs.", "PBEsol+U search for the lowest filling of the orbitals (24 atoms, 12 k-points, spin-polarised, light settings): 3.1 min on 4 vCPUs (Intel Xeon).", "Together these used 5.5 vCPU-hours."]}}